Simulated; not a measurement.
{"formula": "Mn5Co6Sb", "space_group": "Immm", "property": "magnetic moments under pressure", "method": {"name": "r²SCAN, from cells of slightly less and more volume with the shape and atoms relaxed, at 0 K", "program": "dft", "known_error": "In our tests of r²SCAN on three strongly magnetic metals, the net moment's fall with pressure was within 12% of the measured one in two of them, but three times too small in YFe₂, and in 29 crystals whose d ln m/d ln V was 1 or more, another meta-GGA found no magnetic order in half, and typically differed by a factor of two in the rest."}, "notes": ["r²SCAN can give V, Cr or Mn moments that are too large, or that the real metal lacks, and may then make it far too soft. In one test, on ten metals in which a third or more of the atoms were of those elements and had at least 1 μB, three bulk moduli were 24 to 43% below the measured ones, and the rest within 18%.", "The values leave out spin–orbit coupling.", "The remaining notes are on the crystal's structure and ground state.", "r²SCAN puts the magnetic metals Cr, Fe and Co too low in energy beside many of their compounds, so one that has been made can seem unstable, most of all where that element is among its competing phases.", "r²SCAN can give a metal moments that are too large, or that the real one lacks, and can choose the wrong order.", "r²SCAN's large moments on Mn made several metals' volumes over 5% too large in our tests."], "structure": {"cell": {"a": 4.078, "b": 5.793, "c": 12.276}, "sites": [["Mn", "2a", 0, 0, 0], ["Mn", "4i", 0, 0, 0.331], ["Mn", "4j", 0.5, 0, 0.1676], ["Co", "4h", 0, 0.2606, 0.5], ["Co", "8l", 0, 0.245, 0.1696], ["Sb", "2d", 0.5, 0, 0.5]], "relaxed_in": "r²SCAN", "starting_structure": "a guess, made by putting other elements into another crystal's structure, and relaxing or resizing it with learned potentials"}, "values": {"log_moment_slope_with_log_volume": 0.23, "hydrostatic_bulk_modulus_GPa": 195}, "ground_state": {"method": "r²SCAN", "program": "dft", "energy_above_hull_meV_per_atom": 38, "magnetic_order": "ferromagnetic"}, "notes_on_the_results": {"notes": ["With 2% less and more volume (steps of 0.02 in ln V), and the shape and atoms relaxed, in the same magnetic order, the pressure changes by +4.10 and −3.71 GPa, which is a bulk modulus of 195 GPa. Each 1% of volume changes a by 0.33%, b by 0.34% and c by 0.33%.", "The integral of the spin density's size, which is 2.06 μB per atom, changes by −0.46% when squeezed and by +0.47% when stretched, so d ln m/d ln V is 0.23. The net moment changes by 0.000 and +0.001 μB per formula unit."]}, "run_times": {"this_property": ["r²SCAN relaxation in a fixed cell, 6 runs (12 atoms, 576 k-points, spin-polarised): from 16 s (1 step) to 90 s (3 steps) on 16 vCPUs, summing to 4.5 min."]}}